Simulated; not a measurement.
{"film": "amorphous In–Ga–Zn oxide (In:Ga:Zn = 1:3:6)", "defect": "one H in an oxygen vacancy", "method": "Plane-wave PAW DFT in VASP 6.6.1, with the potentials In_d, Ga_d_GW, Zn, O and H, at 450 eV, in a periodic amorphous cell of about 72 metal atoms, made self-consistent at the one k-point (¼, ¼, ¼). Each run begins with a rough one in PBEsol, which in a charged cell gives a BRMIX warning, as it starts from neutral atoms. Every run is a single point at a structure that r²SCAN relaxed in our DFT code, in a cell that a learned potential had quenched. A defect's structure is a minimum from a search about one site. It needn't be the lowest there, nor its charge the stable one. The cell has one defect for about 100 O, and a uniform background cancels any charge. Its O are matched to the perfect film's by the least movement, which also names any vacant site, and a distance from the defect is from the nearest of that site and its H. r²SCAN and LAK are meta-GGAs, and HSE06 is a screened hybrid. A hyperfine coupling, as ESR or ENDOR sees it, is between the cell's one unpaired electron and a nucleus, with the atoms at rest, scalar relativity and no spin–orbit coupling. It has an isotropic (Fermi contact) part and a dipolar one, and its principal values include both. The core's polarisation is included for O, and left out for the metals. The nuclear g-factors are 5.586 for ¹H, −0.758 for ¹⁷O, 1.231 for ¹¹⁵In, 1.344 for ⁶⁹Ga and 0.350 for ⁶⁷Zn, from PySCF's table. An atom's spin is that within its own sphere, so the atoms' spins add up to less than one, and H's small sphere holds only about 37% of a neutral H atom's. The spread is the share of the atoms over which the spin lies, by the participation ratio of their spins' sizes. The pattern's standard deviation is that in field of all the ESR lines together, resolved splittings included, from the couplings of all the cell's In, Ga and H, taken as those isotopes, over all directions, at a g of 2 and in a much greater field. It isn't one line's width, and where one nucleus gives most of it, ESR may see separate lines. In, Ga and Zn count as bonded to O within 2.65, 2.35 and 2.5 Å, and to H within 2.45, 2.2 and 2.25, and H to O within 1.3.", "film's_making": "The film is modelled by 8 cubic, periodic and stoichiometric cells of 154 atoms, with no surface and no hydrogen of their own. A learned potential cooled each from a melt, at 10 K/ps from 1,900 to 700 K, at no pressure. r²SCAN relaxed the cells to zero pressure, though a cube keeps a shear stress of about 1 GPa, and aged them: it put a vacancy (neutral, and +2) or a proton at each O, or a hydride beside each metal atom, relaxed, undid that and relaxed again, and kept any form that was over 0.04 eV lower with no O–O or metal–metal bond. A wider search can still find lower ones. A sputtered or ALD film isn't made so, and its structure may differ.", "known_errors": "Such a form is almost never the stable one, and many sites have none. Of about 2,100, 99% lay over the mean of the two neighbouring charges in HSE06, and a neutral H atom by 1.7 to 3.2 eV. In eight small radicals in r²SCAN, each element's largest principal values were on average within 3% of those of PySCF with all electrons. In another, whose spin lies in a p orbital of O, r²SCAN's isotropic part there was 50% too large, and HSE06's 4%. At a Zn with spin in its d shell, the core's term that is left out can exceed the isotropic coupling. In six defects' cells in r²SCAN, four k-points moved the largest isotropic coupling by at most 3%, though in three the gap closed, so a larger cell, which wasn't tried, might not hold the electron so. LAK's and HSE06's values are at r²SCAN's structure, and would differ at their own. No second code has repeated a film.", "lab_check": "Against the largest principal values at ten nuclei, of interstitial Zn in ZnSe, H in CaF₂, muonium in MgO and the radicals ZnH, GaO and InO, HSE06's median miss was 5%, with eight within 30%, which passes our bars of 15% and three quarters. r²SCAN's was 5%, and LAK's 6%. But the only Ga and In among them, in GaO and InO, were 46 and 68% too small in HSE06, 30 and 44% in r²SCAN, and 10 and 12% in LAK. We found no measured coupling of a vacancy, or in a film.", "series": "Hyperfine couplings: single H atoms in oxygen vacancies in amorphous In–Ga–Zn oxide (In:Ga:Zn = 1:3:6)", "cell": {"name": "cell 4, site 108", "atoms_with_no_defect": "In7 Ga21 Zn42 O84", "side_Å": 12.47, "film's_density_g/cm³": 5.44}, "charge": "0", "hydrogen_is": "H on metal", "metals_about_the_vacant_site_in_the_perfect_film": "InGa2Zn", "atoms_within_4_Å_of_the_defect_or_described_below,_by_their_numbers_in_this_cell,_xyz_in_Å": "the vacant site: 0.28 -0.15 -0.68; H 153: 0.00 0.00 0.00; Zn 37: -1.63 0.05 -0.35; Ga 20: 0.97 -1.70 -1.01; Ga 12: 0.60 0.51 -2.42; In 0: 1.34 1.75 0.74; O 126: 0.70 2.15 -1.66; O 124: -2.30 0.57 1.33; O 122: 0.82 0.81 2.48; O 73: 0.09 -2.72 0.33; Zn 32: -0.95 0.16 2.58; O 97: 2.82 0.90 -0.36; O 93: 0.17 -2.51 -2.48; O 135: -2.25 -1.61 -1.28; O 147: -0.94 0.03 -3.47; O 82: -2.19 1.53 -1.49; O 103: 2.85 -1.82 -1.27; Ga 21: -1.38 -1.68 -2.94; O 114: 1.78 0.10 -3.74; O 139: -0.05 3.33 0.87; Zn 35: -0.97 3.16 -1.10; Zn 64: -0.94 -2.81 2.16; Zn 57: 3.89 -0.67 0.15; Zn 54: -1.75 -3.39 -0.52; O 123: -1.35 -1.53 3.40; In 5: 4.14 -3.51 -0.70", "about_this_form": ["A wider search in r²SCAN has since found a lower form at this site and charge."], "electrons": "one more than O²⁻, OH⁻, H⁻ and H₂ need", "spin's_spread": {"r²SCAN": 0.057, "LAK": 0.055, "HSE06": 0.052}, "atom_with_the_most_spin_in_its_sphere": {"r²SCAN": "Ga 12", "LAK": "Ga 12", "HSE06": "Ga 12"}, "nuclei,_which_are_any_H_and_the_atoms_with_the_most_spin_or_contact_density": [{"nucleus": "¹H of atom 153", "neighbours_(and_how_many_O_each_metal_has)": "Zn at 1.67 Å (3 O), In at 2.32 Å (5 O); nearest O at 2.72 and 2.74 Å", "spin_in_s,_p_and_d": {"r²SCAN": "0.058 0.002 0.000", "LAK": "0.056 0.002 0.000", "HSE06": "0.056 0.002 0.000"}, "isotropic_coupling_MHz": {"r²SCAN": 231, "LAK": 220, "HSE06": 217}, "principal_values_MHz": {"r²SCAN": [226, 228, 239], "LAK": [215, 218, 228], "HSE06": [211, 214, 226]}}, {"nucleus": "⁶⁹Ga of atom 12", "neighbours": "O at 1.81, 1.82 and 1.93 Å; nearest metal Ga at 2.65 Å", "from_the_defect_Å": 1.89, "in_the_perfect_film": "O at 1.81, 1.82, 1.90 and 1.92 Å; nearest metal Zn at 2.83 Å", "moved_from_there_Å": 0.23, "spin_in_s,_p_and_d": {"r²SCAN": "0.054 0.084 0.014", "LAK": "0.057 0.089 0.014", "HSE06": "0.056 0.089 0.015"}, "isotropic_coupling_MHz": {"r²SCAN": 1029, "LAK": 1059, "HSE06": 1046}, "principal_values_MHz": {"r²SCAN": [969, 975, 1144], "LAK": [993, 999, 1185], "HSE06": [984, 989, 1166]}}, {"nucleus": "⁶⁹Ga of atom 20", "neighbours": "O at 1.86, 1.89 and 1.90 Å; nearest metal Ga at 2.65 Å", "from_the_defect_Å": 1.73, "in_the_perfect_film": "O at 1.84, 1.87, 1.87 and 1.87 Å; nearest metal Ga at 3.02 Å", "moved_from_there_Å": 0.21, "spin_in_s,_p_and_d": {"r²SCAN": "0.067 0.067 0.012", "LAK": "0.069 0.071 0.011", "HSE06": "0.070 0.071 0.013"}, "isotropic_coupling_MHz": {"r²SCAN": 1331, "LAK": 1329, "HSE06": 1355}, "principal_values_MHz": {"r²SCAN": [1282, 1283, 1426], "LAK": [1275, 1278, 1434], "HSE06": [1303, 1306, 1457]}}, {"nucleus": "¹⁷O of atom 93", "neighbours_(and_how_many_O_each_metal_has)": "Ga at 1.82 Å (4 O), Ga at 1.86 Å (3 O), Zn at 1.99 Å (4 O)", "from_the_defect_Å": 2.97, "in_the_perfect_film": "Ga at 1.81 Å (4 O), Ga at 1.84 Å (4 O), Zn at 1.99 Å (4 O)", "moved_from_there_Å": 0.11, "spin_in_s,_p_and_d": {"r²SCAN": "0.005 0.072 0.000", "LAK": "0.005 0.073 0.000", "HSE06": "0.006 0.070 0.000"}, "isotropic_coupling_MHz": {"r²SCAN": -46.6, "LAK": -49.5, "HSE06": -45.6}, "principal_values_MHz": {"r²SCAN": [-31.7, -32.0, -76.1], "LAK": [-35.3, -35.4, -77.8], "HSE06": [-30.8, -31.2, -74.9]}}, {"nucleus": "¹⁷O of atom 114", "neighbours_(and_how_many_O_each_metal_has)": "Ga at 1.82 Å (3 O), Zn at 1.97 Å (5 O), In at 2.04 Å (5 O)", "from_the_defect_Å": 3.41, "in_the_perfect_film": "Ga at 1.82 Å (4 O), Zn at 1.97 Å (5 O), In at 2.03 Å (6 O)", "moved_from_there_Å": 0.16, "spin_in_s,_p_and_d": {"r²SCAN": "0.003 0.058 0.000", "LAK": "0.003 0.060 0.000", "HSE06": "0.003 0.056 0.000"}, "isotropic_coupling_MHz": {"r²SCAN": -27.4, "LAK": -29.4, "HSE06": -25.3}, "principal_values_MHz": {"r²SCAN": [-15.4, -15.8, -51.0], "LAK": [-18.0, -18.2, -52.2], "HSE06": [-13.5, -14.2, -48.4]}}, {"nucleus": "⁶⁷Zn of atom 37", "neighbours": "O at 1.89, 1.95 and 2.00 Å; H at 1.67 Å; nearest metal Zn at 3.01 Å", "from_the_defect_Å": 1.67, "in_the_perfect_film": "O at 1.87, 1.97, 1.98 and 2.02 Å; nearest metal Ga at 3.02 Å", "moved_from_there_Å": 0.13, "spin_in_s,_p_and_d": {"r²SCAN": "0.008 0.013 0.015", "LAK": "0.008 0.013 0.014", "HSE06": "0.008 0.013 0.012"}, "isotropic_coupling_MHz": {"r²SCAN": 37.3, "LAK": 34.0, "HSE06": 36.6}, "principal_values_MHz": {"r²SCAN": [31.6, 35.5, 44.7], "LAK": [28.6, 32.3, 41.1], "HSE06": [31.4, 34.7, 43.6]}}, {"nucleus": "¹¹⁵In of atom 5", "neighbours": "O at 2.06, 2.09, 2.15, 2.15 and 2.20 Å; nearest metal Zn at 2.97 Å", "from_the_defect_Å": 5.11, "in_the_perfect_film": "O at 2.06, 2.09, 2.15, 2.15 and 2.19 Å; nearest metal Zn at 2.96 Å", "moved_from_there_Å": 0.03, "spin_in_s,_p_and_d": {"r²SCAN": "0.003 0.002 0.001", "LAK": "0.002 0.002 0.001", "HSE06": "0.002 0.002 0.001"}, "isotropic_coupling_MHz": {"r²SCAN": 86.1, "LAK": 67.1, "HSE06": 67.0}, "principal_values_MHz": {"r²SCAN": [83.0, 83.6, 91.6], "LAK": [64.1, 64.6, 72.7], "HSE06": [63.9, 64.4, 72.7]}}], "ESR_pattern's_standard_deviation_mT": {"whole": {"r²SCAN": 68.4, "LAK": 68.7, "HSE06": 69.3}, "without_the_nucleus_that_adds_most": {"r²SCAN": 43.0, "LAK": 43.6, "HSE06": 43.2}}, "run_times": ["r²SCAN single point with spin, and hyperfine couplings, in VASP (154 atoms): 2,031 s on 16 vCPUs (AMD EPYC).", "LAK single point with spin, and hyperfine couplings, in VASP (154 atoms): 2,514 s on 16 vCPUs (AMD EPYC).", "HSE06 single point with spin, and hyperfine couplings, in VASP (154 atoms): 3,839 s on 32 vCPUs (Intel Xeon)."]}